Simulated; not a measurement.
{"formula": "SrTiO3", "space_group": "Pm-3m", "property": "point defect", "of": {"defect": "Ti on Sr's site"}, "method": {"name": "HSE06 supercell at one k-point, with the atoms relaxed from where r²SCAN left them after a search in PBEsol, and corrected for its size, with r²SCAN's changes of energy in a larger supercell of 130 atoms", "program": "VASP 6.6.1, with our DFT code for the band gap and the permittivities, and pydefect 0.10.1 for the correction", "known_error": "This sort of defect wasn't checked systematically, but donors' levels deeper than 0.1 eV were 0.3 eV from measured ones on average, and anion vacancies' 0.5 eV; those tests had no larger supercell and no relaxation in the hybrid."}, "notes": ["Charges from +2 to 0 were calculated, in a supercell of 60 atoms whose images lie 9.6 Å apart. There, at one mean-value k-point, away from Γ, VASP relaxed ten defect structures with PBEsol, and then, with r²SCAN, the best at each charge that the defect held. A relaxation stops, often at its first step in the second functional, once it is predicted to gain under 4 meV more in the first or 8 meV in the second, and that gain is counted. One that runs out of steps may have up to 50 meV left. The size correction (after Kumagai and Oba) uses a static permittivity taken as over 200. In our DFT code's perturbation theory with r²SCAN a polar vibration is imaginary, at 87i cm⁻¹, so the crystal has no static permittivity of its own, and that vibration is taken as real and very soft.", "Where Ti has a partly filled d or f shell, its levels are less sure, since its starting structures and spins are r²SCAN's, and a hybrid too can misplace such a shell.", "In such a compound of Ti, HSE06's gap may be too wide as well as too narrow, and the levels' depths err with it.", "The remaining notes are on the crystal's structure and ground state.", "The gap in r²SCAN is typically 20 to 30% too narrow, by our tests."], "caution": "Some of these results are doubtful; see the notes after them.", "structure": {"cell": {"a": 3.907}, "sites": [["Sr", "1a", 0, 0, 0], ["Ti", "1b", 0.5, 0.5, 0.5], ["O", "3c", 0, 0.5, 0.5]], "relaxed_in": "r²SCAN", "starting_structure": "a measured one from the Crystallography Open Database"}, "values": {"host_band_gap_eV": 3.34, "stable_charges": [2, 1, 0], "further_charges_may_be_stable": true, "transition_levels": [{"charges": "+2/+1", "above_valence_band_eV": 2.64, "below_conduction_band_eV": 0.7}, {"charges": "+1/0", "above_valence_band_eV": null, "below_conduction_band_eV": null}], "capture_of_a_carrier": {"charge_before": 1, "captures": "hole", "zero_phonon_line_eV": 2.64, "relaxation_energy_eV": 1.15, "mean_phonon_energy_meV": 67, "huang_rhys_factor": 17.3, "classical_barrier_to_nonradiative_capture_eV": 0.48, "emission_peak_if_radiative_eV": 1.48, "emission_width_at_300_K_eV": 0.7}}, "ground_state": {"method": "r²SCAN", "program": "our DFT code", "energy_above_hull_meV_per_atom": 0, "magnetic_order": "none"}, "notes_on_the_results": {"notes": ["The perfect crystal gains by a distortion that a defect or a carrier set off in another calculation, so it is probably unstable at 0 K, and these numbers are for the undistorted form.", "VASP then relaxed the perfect cell and four of the defect's structures in HSE06, on the same lattice. The perfect cell's atoms hardly moved. The valence-band top is the perfect cell's highest level, moved by r²SCAN's step from its k-point to the true top, and the gap of 3.3 eV is HSE06's by our DFT code.", "With r²SCAN, VASP also relaxed the states that are stable or nearly so in a larger supercell, of 130 atoms whose images lie 12.4 Å apart, and corrected them likewise. That changed their energies by −0.23 eV at +2 and −0.17 eV at +1. HSE06 wasn't run in that cell, and its energies at those charges are given the same changes.", "As the Fermi level rises through the gap, the defect's charge goes from +2 to +1, then 0. (+2/+1) lies 2.64 eV above the valence-band top and 0.70 eV below the conduction-band bottom. (+1/0) isn't settled: at a charge of 0, a further electron may well be held like the one before it, but this method can't show by how much. It isn't known whether the defect can turn negative.", "Counting from the valence-band top, the study from r²SCAN's energies, in the same gap, has (+2/+1) at 2.64 eV; (+1/0) not settled. That study's energy at a charge of +1 isn't plain r²SCAN's, whose self-interaction tends to spread a carrier. The trapped electron's energy is taken from its orbital, as calculated in the same structure without that carrier.", "At a charge of +2, it has 5 O at 1.83 to 2.01 Å, where Sr had 12 O at 2.76 Å, and lies 1.1 Å off the site. At a charge of +1, with one unpaired electron and 94% of the atoms' spin on one Ti, it has 5 O at 1.99 to 2.15 Å, where Sr had 12 O at 2.76 Å, and lies 0.9 Å off the site.", "At a charge of 0 the run of a structure that isn't among the stable ones in r²SCAN didn't finish soundly, and is left out.", "The defect's own relaxation in HSE06 gained 0.05 eV at +2 and 0.04 eV at +1. With self-interaction taken out, the study in r²SCAN traps an electron 0.70 eV from the conduction-band bottom, at a charge of +1. Methods can differ by half an eV or more on such a carrier, even on one structure.", "At a charge of +1 the defect can capture a hole from the valence-band top, which frees 2.64 eV. The atoms then move, by 2.0 amu^½ Å in mass-weighted distance, and give 1.15 eV to phonons, so the emission peaks at 1.48 eV. Of that relaxation, 0.37 eV is the correction for the cell's size, mostly for the ions' polarisation beyond it. The motion and its forces are only those within the cell. By the forces that set off that motion, the phonons' mean energy is 67 meV, and so the Huang–Rhys factor is 17. That makes the band 0.65 eV wide at half its height in the cold, and 0.70 eV at 300 K. The two states' parabolas cross 0.48 eV up, which is the classical barrier to capture without light. Any error in HSE06's gap passes into these energies. Stiff modes rule the phonons' mean energy, so the Huang–Rhys factor is a lower bound. In our one test, HSE06 put the emission of C in GaN 0.6 eV too low.", "Places off the site weren't searched at a charge of +2, and so small an ion may lie lower at one. Only the nearest neighbours are listed, so longer bonds may be left out."]}, "run_times": {"this_property": ["Our DFT code, r²SCAN single point (5 atoms, 128 k-points): 6 s on 4 vCPUs (Intel Xeon Platinum 8259CL).", "Our DFT code, HSE06 single point (5 atoms, 128 k-points): 5 s on 16 vCPUs (AMD EPYC).", "Our DFT code, r²SCAN single point with band energies (5 atoms, 500 k-points, bands at 4 k-points): 4 s on 4 vCPUs (AMD EPYC).", "Our DFT code, r²SCAN DFPT Γ-point phonons, permittivity and Born charges with their ground state (5 atoms, 256 k-points, 256-point k-mesh for the density and further k-points of its own for the field's response): 16 s on 4 vCPUs (Intel Xeon 6975P-C).", "pydefect, finite-size charge corrections, 18 runs: 1 to 3 s each on 4 vCPUs (AMD EPYC), summing to 39 s.", "Its runs, timed or not, include those on the perfect crystal, and the semilocal search for the defect's structures."]}}